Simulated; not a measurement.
{"formula": "EuCdB5O10", "space_group": "P2_1/c", "property": "relaxed structure and formation energy", "method": {"name": "r²SCAN", "program": "dft", "known_error": "On oxides and halides in our tests, it missed measured formation enthalpies by 0.07 eV per atom and volumes by 1% on average. Its competing phases and elements may have used any of our builds. Put on one zero, their energies agreed within 0.13 meV per atom in nine of ten, but about one magnetic run in fifty ended in another state."}, "notes": ["A learned potential took the relaxation's first steps, and DFT finished it. No distortion of lower symmetry was looked for, except any that an order of spins or orbitals brings, so the crystal may be unstable against one.", "The hull is built from a list of measured and predicted phases of these elements, in the same method. Most of those were relaxed by a learned potential and then loosely by DFT, which in a few left the potential's cell as it was.", "A label such as B1 counts that element's sites, in the structure's order.", "Our list of phases has no other structure of this formula, so none was compared.", "r²SCAN puts Eu's filled 4f levels too high, which narrows the gap of a compound of divalent Eu or closes it, and its volume can be 5% too small. It also binds trivalent Eu too weakly, by about 0.6 eV for each Eu atom beyond its usual error, in our test against measurement.", "Beside the open 4f shell of trivalent Ce, Eu or Yb, the gap in r²SCAN usually opens at the 4f levels, and was 4 to 8 times too narrow in our tests on five oxides.", "r²SCAN can choose the wrong magnetic order, or give one to a crystal that really has none."], "caution": "Some of these results are doubtful; see the notes after them.", "structure": {"cell": {"a": 8.64, "b": 7.885, "c": 12.693, "beta": 131.22}, "sites": [["Eu", "4e", 0.0409, 0.1786, 0.2378], ["Cd", "4e", 0.4735, 0.5938, 0.8718], ["B", "4e", 0.0783, 0.6752, 0.5956], ["B", "4e", 0.1446, 0.6066, 0.9903], ["B", "4e", 0.2788, 0.0286, 0.0572], ["B", "4e", 0.3329, 0.5738, 0.2491], ["B", "4e", 0.4683, 0.1767, 0.9051], ["O", "4e", 0.0199, 0.7337, 0.9737], ["O", "4e", 0.1002, 0.1114, 0.9249], ["O", "4e", 0.1237, 0.5623, 0.8783], ["O", "4e", 0.1863, 0.7062, 0.2187], ["O", "4e", 0.2215, 0.535, 0.6376], ["O", "4e", 0.2898, 0.5335, 0.1182], ["O", "4e", 0.3059, 0.0813, 0.7977], ["O", "4e", 0.3329, 0.62, 0.5118], ["O", "4e", 0.4114, 0.1683, 0.4192], ["O", "4e", 0.4574, 0.1384, 0.1467]], "relaxed_in": "r²SCAN", "before_relaxation": {"source": "a measured one from the Crystallography Open Database", "space_group": "P2_1/c", "cell": {"a": 8.548, "b": 7.881, "c": 12.554, "beta": 130.33}, "sites": [["Eu", "4e", 0.0475, 0.1756, 0.2375], ["Cd", "4e", 0.4684, 0.5973, 0.8708], ["B", "4e", 0.0756, 0.6773, 0.5947], ["B", "4e", 0.149, 0.6056, 0.9882], ["B", "4e", 0.2816, 0.0312, 0.0597], ["B", "4e", 0.3299, 0.5711, 0.2463], ["B", "4e", 0.4678, 0.1771, 0.9031], ["O", "4e", 0.0228, 0.734, 0.9732], ["O", "4e", 0.1074, 0.1174, 0.9282], ["O", "4e", 0.127, 0.5647, 0.8746], ["O", "4e", 0.1813, 0.7036, 0.2165], ["O", "4e", 0.2173, 0.5321, 0.6388], ["O", "4e", 0.2897, 0.5315, 0.1153], ["O", "4e", 0.3037, 0.0835, 0.7947], ["O", "4e", 0.3347, 0.6172, 0.5136], ["O", "4e", 0.4121, 0.1674, 0.4179], ["O", "4e", 0.4611, 0.1392, 0.1514]]}}, "values": {"formation_energy_eV_per_atom": -2.597, "energy_above_hull_meV_per_atom": 0, "cohesive_energy_eV_per_atom": 6.28, "band_gap_eV": 0.5, "gap_is_direct": false, "least_direct_gap_eV": 0.52, "density_g_per_cm3": 4.88, "volume_Å3_per_atom": 9.57, "magnetic_order": "ferromagnetic", "kind_of_order_is_decided_in_this_method": false, "net_moment_μB_per_formula_unit": 6.0, "dimensions_of_bonding": 3, "is_polar": false, "nearest_neighbours_Å": {"B–O": 1.36, "Cd–O": 2.21, "Eu–O": 2.37}, "neighbours": {"Eu": "10 O at 2.37 to 3.08 Å [1 more O at 3.41 Å]", "Cd": "6 O at 2.21 to 2.46 Å", "B1, B3 and B4": "4 O at 1.45 to 1.51 Å", "B2 and B5": "3 O at 1.36 to 1.38 Å", "O1, O7 and O8": "2 B at 1.37 to 1.51 Å (120 to 123° apart) and 1 Eu at 2.47 to 2.68 Å", "O2": "2 B at 1.47 and 1.49 Å (122° apart) and 2 Eu at 2.65 and 2.77 Å", "O3": "1 B at 1.36 Å and 2 Eu at 2.37 Å", "O4": "2 B at 1.48 and 1.51 Å (123° apart), 1 Eu at 2.37 Å and 1 Cd at 2.46 Å", "O5": "2 B at 1.47 and 1.48 Å (126° apart), 1 Cd at 2.29 Å and 1 Eu at 3.08 Å", "O6 and O10": "2 B at 1.36 to 1.48 Å (123 to 127° apart) and 1 Cd at 2.21 to 2.25 Å", "O9": "1 B at 1.37 Å, 2 Cd at 2.21 and 2.31 Å and 1 Eu at 2.42 Å"}, "shortest_distances_of_other_pairs_Å": {"Eu–B": 2.78, "Cd–Cd": 3.32, "Eu–Cd": 3.62}, "lowest_mixture_of_other_formulas": [{"formula": "CdB4O7", "space_group": "Pbca", "share_of_atoms": 0.706, "formation_energy_eV_per_atom": -2.412, "structure_is_from": "the Materials Project"}, {"formula": "EuBO3", "space_group": "Cmcm", "share_of_atoms": 0.294, "formation_energy_eV_per_atom": -3.023, "structure_is_by_analogy": true}], "energy_above_that_mixture_meV_per_atom": -5}, "measured": ["Measured at an unlisted temperature: a = 8.548 Å, b = 7.881 Å, c = 12.554 Å and β = 130.33° (Wiesch and Bluhm, Acta Crystallographica C, 1997; COD 2006830). The relaxed volume is 0.9% larger. In the measured cell, the relaxed fractional coordinates put every atom within 0.08 Å of its measured place."], "notes_on_the_results": {"notes": ["Through its 10 O, Eu shares edges with 2 Eu, 1 Cd and 5 B, and corners with 2 Cd and 7 B. Through its 6 O, Cd shares edges with 1 Eu, 1 Cd and 2 B, and corners with 2 Eu and 6 B. Through its 3 to 4 O, each B shares edges with 0 to 2 Eu and 0 to 1 Cd, and corners with 1 to 2 Eu, 0 to 2 Cd and 2 to 4 B (B–O–B 120 to 127°).", "The formation energy is relative to distorted bcc Eu (antiferromagnetic in r²SCAN), hcp Cd, α-rhombohedral B and O₂ molecules.", "The relaxed crystal is itself among the listed phases, one from the Materials Project, and the Materials Project or the COD lists a sample in its space group.", "Its Eu has a moment of about 6 μB, which marks it as trivalent, or nearly so. The real trivalent ion has no moment in its ground state, since its orbital moment, which is left out here, cancels its spin. r²SCAN also puts its one empty majority-spin 4f level at or just above the Fermi level, which closes any real gap or makes it far too narrow.", "The magnetic order is undecided, since the lowest states are too close to rank with confidence.", "The band gap is indirect, from the zone-boundary point k = (0.5, 0.5, 0) to Γ. Both edges of the gap belong to the majority spin. The least direct gap within one spin lies at a point near k = (0.46, 0.03, −0.29). Here k is in the reciprocal axes of the conventional cell."]}, "run_times": {"relaxation_and_ground_state": ["The learned potential PET-OMat, first guess at the structure, which DFT may not use (68 atoms): 23 s on 4 vCPUs (AMD EPYC).", "r²SCAN single point, 21 runs (spin-polarised): from 25 s (68 atoms, 36 k-points, light settings) to 2.3 min (68 atoms, 64 k-points) on 16 vCPUs (AMD EPYC), summing to 18 min.", "r²SCAN relaxation (68 atoms, 36 k-points, spin-polarised, 6 steps): 92 s on 16 vCPUs (AMD EPYC).", "r²SCAN single point with band energies, 2 runs (68 atoms, 64 k-points, spin-polarised): 89 s (bands at 40 k-points) and 2.4 min (bands at 96 k-points) on 16 vCPUs (AMD EPYC).", "Together these used 6.4 vCPU-hours."]}}